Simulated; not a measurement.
{"material": "Rh(111) on SiO₂(101) (α-cristobalite structure)", "family": "metal films on oxides and halides", "design": {"metal": "Rh(111)", "substrate": "cristobalite-SiO2(101)"}, "interface": "Rh(111) on SiO₂(101) (α-cristobalite structure)", "metal_structure": "fcc", "model": "A clean film on a clean face, at 0 K. It is strained to a common cell with at least six of its atoms to a layer, and never to a smaller one or a multiple of that, even where the two lattices match, so it usually meets the face at many different sites. The work of adhesion is the work to part them, or twice the metal's surface energy if that is less. The contact angle follows from it by the Young–Dupré equation.", "method": "r²SCAN+rVV10 with PAW, in the DFT code. The learned potential PET-MAD searched for the face's reconstruction and the film's placing, and DFT relaxed the lowest that it found, with the ceramic's lower half held and the film's outer layers rigid. There is no dipole correction. The search had left different reconstructions on the slab's top and its underside, and the film was laid on each. The first is the top's, and the second is the underside's, copied to the top. The work is counted from the more stable interface, which is the second, to the lower of the two bare slabs and of the two free films. The structures, the distances and the work before the sides relax are that interface's. The ceramic's surface energy is that of a slab with the lower of those two reconstructions on both sides, by r²SCAN+rVV10, with its own PAW datasets and a smooth cutoff centred on 540 eV. The metal's surface energy is for the film's own strain, by r²SCAN+rVV10, with its own PAW datasets and a smooth cutoff centred on 450 eV. The crystal was strained in the plane as the film is, and its planes' spacing was relaxed. A slab of eight such planes, with one cell in the plane and so no room to reconstruct, was relaxed along its normal, and counted from that crystal. Left free, its planes had moved sideways by under 0.5 Å. With no strain that method gives 2.67 J/m², against 2.67 at 450 eV in the DFT code. Each material's crystal and the ceramic's surface energy were calculated once beforehand, and aren't among this design's timed runs. The crystals are from the DFT code.", "check_against_measurements": {"summary": "The work of adhesion was compared with published wetting, mostly read at second hand (Harding 1970, Ogino 1973, Li 1992, Gladkikh 2015, and others). Nearly all is of liquid drops, whose works were divided by 0.78, the median ratio of the liquids' measured tensions to the calculated surface energies. On 46 pairs, changes were 0.73 J/m² off, against 0.84 for predicting none, but changes of substrate alone were no better than predicting none, and Fe, Co and Ni on silica came out about 1 J/m² too low. So the least change is supported only for a change of metal. A single contact angle, fitted to all pairs, does better, at 0.60. Pairs that reacted in the laboratory were left out, though some are allowed here, such as Ti on MgO. The angle was not scored, and the height and the barrier are unchecked. Three pairs that were found later, on Y₂O₃ and BaTiO₃, were missed by 0.4 to 0.6 J/m², and leave those figures nearly as they are. Only 16 of the listed crystals were compared, so the rest are unchecked, as are films of Sb, Bi and compounds.", "properties": {"work of adhesion": {"bar": "missed, with an error in a change of 0.73 J/m² where at most 0.45 was allowed, and 73% of signs right where 80% were needed", "least_change_taken_as_resolved": "0.8 J/m²"}}, "failed": {"a work of adhesion's change between two substrates": "an error in a change of 0.68 J/m², against a bar of 0.45 and 0.60 for predicting no change"}}, "caution": "Some of these results are doubtful; see the notes after them.", "work_of_adhesion_J_per_m2": null, "work_to_part_J_per_m2": null, "work_to_part_before_sides_relax_J_per_m2": null, "work_to_part_by_PET_MAD_J_per_m2": null, "given_back_as_sides_relax_J_per_m2": null, "contact_angle_degrees": null, "metal_surface_energy_J_per_m2": 2.63, "ceramic_surface_energy_mean_of_both_faces_J_per_m2": 0.78, "first_layer_above_highest_ceramic_atom_angstrom": null, "first_layer_to_nearest_ceramic_atom": null, "in_the_top_angstrom_of_a_cell_of_the_bare_face": "1 O, for the reconstruction under the film", "area_angstrom2": 40.8, "film_principal_strains": [0.0555, 0.0373], "angle_as_laid_between_film_shortest_in_plane_bond_and_face_shortest_repeat_degrees": 29.6, "k_mesh": [5, 3, 1], "electron_barrier_with_HSE06_edges_eV": null, "ceramic_HSE06_gap_on_its_mesh_eV": 7.63, "barrier_range_over_the_middle_atoms_eV": null, "barrier_definition": "The bulk's HSE06 conduction edge, lined up on the electrostatic potential at the slab's middle atoms, less the slab's r²SCAN+rVV10 Fermi level. The range is the span of those atoms' line-ups. That span is between single sites of a thin, relaxed slab, and isn't the mean's error. In 173 test designs the innermost atoms alone moved the mean by at most about 0.25 eV.", "crystals": ["SiO₂ is indexed in P41212, with a = 4.897 Å, c = 6.746 Å, as DFT relaxed it. It started from the Crystallography Open Database's entry 9009686, which PET-MAD relaxed first."], "structure_relaxed_by_PET_MAD": {"cell_angstrom": [[0.0, 4.897, 0.0], [-8.336, 0.0, 0.0], [0.0, 0.0, 35.074]], "elements": ["O", "O", "Si", "O", "Si", "O", "O", "Si", "O", "Si", "O", "O", "O", "O", "Si", "O", "Si", "O", "O", "Si", "O", "Si", "O", "O", "O", "O", "Si", "O", "Si", "O", "O", "Si", "O", "Si", "O", "O", "O", "O", "Si", "O", "Si", "O", "O", "Si", "O", "Si", "O", "O", "Rh", "Rh", "Rh", "Rh", "Rh", "Rh", "Rh", "Rh", "Rh", "Rh", "Rh", "Rh", "Rh", "Rh", "Rh", "Rh", "Rh", "Rh", "Rh", "Rh", "Rh", "Rh", "Rh", "Rh"], "positions_angstrom": [[-5.527, 2.805, 5.5], [-7.74, 1.498, 6.55], [-0.417, 0.959, 7.697], [-0.844, 4.324, 7.425], [-4.929, 3.761, 6.72], [-5.401, 0.38, 6.678], [-5.673, 2.808, 7.857], [-6.161, 1.785, 6.639], [-1.748, 1.863, 7.692], [-2.122, 3.423, 7.845], [-3.333, 3.756, 6.838], [-7.99, 1.087, 9.103], [-2.543, 3.732, 9.364], [-5.753, 1.016, 10.438], [-7.338, 0.741, 10.53], [-7.6, 4.087, 10.88], [-2.906, 3.867, 10.928], [-3.278, 0.513, 11.217], [-4.184, 2.96, 11.312], [-4.594, 1.408, 11.488], [-8.035, 1.65, 11.67], [-0.061, 3.191, 11.965], [-1.648, 3.438, 11.833], [-5.131, 1.159, 13.0], [-7.964, 3.581, 13.475], [-3.082, 1.004, 14.658], [-4.667, 0.77, 14.483], [-5.011, 4.117, 14.784], [-0.162, 3.86, 14.965], [-0.559, 0.514, 15.176], [-1.466, 2.971, 15.318], [-1.829, 1.421, 15.568], [-5.462, 1.658, 15.581], [-5.73, 3.212, 15.906], [-7.31, 3.493, 16.0], [-2.187, 1.263, 17.145], [-5.106, 3.572, 17.357], [-1.482, 1.315, 19.696], [-2.663, 0.974, 18.641], [-3.033, 4.316, 18.834], [-6.951, 4.286, 19.839], [-7.452, 0.448, 18.671], [-7.801, 2.93, 19.836], [-8.23, 1.402, 19.776], [-3.95, 1.877, 19.037], [-4.36, 3.412, 18.759], [-5.394, 3.942, 19.91], [-7.556, 0.45, 20.99], [-4.796, 5.426, 23.212], [-3.441, 2.967, 23.206], [-7.612, 5.406, 23.173], [-6.186, 2.968, 23.212], [-10.422, 5.419, 23.196], [-9.04, 2.973, 23.204], [-4.825, 2.142, 25.294], [-3.439, 4.585, 25.29], [-7.61, 2.126, 25.263], [-6.234, 4.596, 25.276], [-10.391, 2.147, 25.288], [-8.985, 4.606, 25.269], [-4.832, 3.764, 27.387], [-3.443, 1.316, 27.387], [-7.611, 3.764, 27.387], [-6.221, 1.316, 27.387], [-10.389, 3.764, 27.387], [-9.0, 1.316, 27.387], [-4.832, 5.397, 29.574], [-3.443, 2.948, 29.574], [-7.611, 5.397, 29.574], [-6.221, 2.948, 29.574], [-10.389, 5.397, 29.574], [-9.0, 2.948, 29.574]]}, "structure_relaxed_by_DFT": {"cell_angstrom": [[0.0, 4.897, 0.0], [-8.336, 0.0, 0.0], [0.0, 0.0, 35.074]], "elements": ["O", "O", "Si", "O", "Si", "O", "O", "Si", "O", "Si", "O", "O", "O", "O", "Si", "O", "Si", "O", "O", "Si", "O", "Si", "O", "O", "O", "O", "Si", "O", "Si", "O", "O", "Si", "O", "Si", "O", "O", "O", "O", "Si", "O", "Si", "O", "O", "Si", "O", "Si", "O", "O", "Rh", "Rh", "Rh", "Rh", "Rh", "Rh", "Rh", "Rh", "Rh", "Rh", "Rh", "Rh", "Rh", "Rh", "Rh", "Rh", "Rh", "Rh", "Rh", "Rh", "Rh", "Rh", "Rh", "Rh"], "positions_angstrom": [[-5.527, 2.805, 5.5], [-7.74, 1.498, 6.55], [-0.417, 0.959, 7.697], [-0.844, 4.324, 7.425], [-4.929, 3.761, 6.72], [-5.401, 0.38, 6.678], [-5.673, 2.808, 7.857], [-6.161, 1.785, 6.639], [-1.748, 1.863, 7.692], [-2.122, 3.423, 7.845], [-3.333, 3.756, 6.838], [-7.99, 1.087, 9.103], [-2.543, 3.732, 9.364], [-5.753, 1.016, 10.438], [-7.338, 0.741, 10.53], [-7.6, 4.087, 10.88], [-2.906, 3.867, 10.928], [-3.278, 0.513, 11.217], [-4.184, 2.96, 11.312], [-4.594, 1.408, 11.488], [-8.035, 1.65, 11.67], [-0.061, 3.191, 11.965], [-1.648, 3.438, 11.833], [-5.149, 1.149, 12.985], [-7.959, 3.584, 13.465], [-3.081, 1.004, 14.597], [-4.671, 0.76, 14.473], [-5.014, 4.107, 14.764], [-0.163, 3.856, 14.964], [-0.569, 0.509, 15.158], [-1.469, 2.962, 15.29], [-1.847, 1.414, 15.546], [-5.463, 1.652, 15.561], [-5.724, 3.206, 15.906], [-7.307, 3.485, 15.985], [-2.252, 1.253, 17.095], [-5.084, 3.561, 17.335], [-1.461, 1.342, 19.613], [-2.672, 0.97, 18.623], [-3.016, 4.303, 18.794], [-6.946, 4.312, 19.795], [-7.428, 0.47, 18.608], [-7.784, 2.952, 19.717], [-8.208, 1.422, 19.718], [-3.961, 1.867, 19.018], [-4.354, 3.409, 18.76], [-5.386, 3.973, 19.877], [-7.564, 0.468, 20.93], [-4.794, 5.412, 23.188], [-3.433, 2.959, 23.182], [-7.605, 5.403, 23.144], [-6.188, 2.957, 23.192], [-10.406, 5.411, 23.185], [-9.016, 2.961, 23.189], [-4.821, 2.127, 25.285], [-3.431, 4.574, 25.284], [-7.599, 2.12, 25.262], [-6.222, 4.586, 25.269], [-10.376, 2.13, 25.282], [-8.975, 4.59, 25.268], [-4.822, 3.752, 27.357], [-3.433, 1.303, 27.357], [-7.601, 3.752, 27.357], [-6.211, 1.303, 27.357], [-10.379, 3.752, 27.357], [-8.99, 1.303, 27.357], [-4.822, 5.384, 29.544], [-3.433, 2.936, 29.544], [-7.601, 5.384, 29.544], [-6.212, 2.936, 29.544], [-10.379, 5.384, 29.544], [-8.99, 2.936, 29.544]]}, "notes_on_the_results": {"warnings": ["The face's reconstructions come from short searches, so the film or the bare face may prefer yet another.", "To fit the cell, the film's area is enlarged by over 5%. The metal's surface energy is that strained film's. The comparison with measurements used unstrained ones, so it doesn't test this one."], "why_null": "Values of work_of_adhesion_J_per_m2, work_to_part_J_per_m2, work_to_part_before_sides_relax_J_per_m2, work_to_part_by_PET_MAD_J_per_m2, given_back_as_sides_relax_J_per_m2, contact_angle_degrees, first_layer_above_highest_ceramic_atom_angstrom, first_layer_to_nearest_ceramic_atom, electron_barrier_with_HSE06_edges_eV and barrier_range_over_the_middle_atoms_eV that aren't known to be sound are left out."}, "run_times": ["search of a film's placings with PET-MAD (72 atoms): 45 s on 16 vCPUs (AMD EPYC).", "r²SCAN+rVV10 relaxation of a slab, 5 runs (24 to 72 atoms): 48 to 133 s each on 16 vCPUs (AMD EPYC, Intel Xeon).", "r²SCAN+rVV10 single point of a bare slab, 2 runs (48 atoms): 13 to 33 s each on 16 vCPUs (AMD EPYC, Intel Xeon).", "r²SCAN+rVV10 single point of a bare film in the DFT code, 2 runs (24 atoms): 27 to 30 s each on 16 vCPUs (Intel Xeon).", "r²SCAN+rVV10 single point of a joined cell, 2 runs (72 atoms): 32 to 54 s each on 16 vCPUs (AMD EPYC, Intel Xeon).", "r²SCAN+rVV10 single point of a crystal (12 atoms): 40 s on 16 vCPUs (Intel Xeon).", "HSE06 single point of a crystal (12 atoms): 16 s on 16 vCPUs (Intel Xeon).", "search of a film's placings with PET-MAD (72 atoms): 94 s on 16 vCPUs (Intel Xeon).", "r²SCAN+rVV10 relaxation of a joined cell (72 atoms): 298 s on 16 vCPUs (Intel Xeon).", "r²SCAN+rVV10 relaxation of a bare slab, 2 runs (48 atoms): 60 to 72 s each on 16 vCPUs (Intel Xeon).", "r²SCAN+rVV10 relaxation of a bare film in the DFT code, 2 runs (24 atoms): 54 to 78 s each on 16 vCPUs (AMD EPYC).", "r²SCAN+rVV10 relaxation of a metal's crystal and slab, 4 runs (8 atoms): 28 to 64 s each on 16 vCPUs (AMD EPYC, Intel Xeon)."]}